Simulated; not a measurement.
{"formula": "Zn4V2O9", "space_group": "P2_1", "property": "surface energy and band edges", "of": {"face": "(0 1 1)", "terminations": ["half a plane of O, with O at 0.38 Å, O (out of 3 O) at 0.99 Å and ZnO at 1.35 Å beneath it as cut", "2 O (out of 3 O), with half a plane of O at 1.00 Å and O at 1.14 Å beneath it as cut"]}, "method": {"name": "r²SCAN on a slab", "program": "dft"}, "notes": ["The cut isn't flat, but goes round some atoms.", "The slab's two sides differ, so its energy and stress are their means, and any pair of numbers is in the order of the terminations.", "The slab is bare and stoichiometric. A learned potential (PET-OMat) chose its cut.", "The remaining notes are on the crystal's structure and ground state.", "In our tests on thirteen oxides of pentavalent V, the gap in r²SCAN was from 13% narrower than the measured one to 30% wider, and more often wider."], "caution": "Some of these results are doubtful; see the notes after them.", "structure": {"cell": {"a": 9.668, "b": 8.135, "c": 10.326, "beta": 117.27}, "sites": [["Zn", "2a", 0.0635, 0, 0.2366], ["Zn", "2a", 0.0664, 0.3882, 0.2273], ["Zn", "2a", 0.1936, 0.7517, 0.0823], ["Zn", "2a", 0.2518, 0.0068, 0.7402], ["Zn", "2a", 0.2607, 0.3816, 0.7376], ["Zn", "2a", 0.285, 0.7031, 0.3885], ["Zn", "2a", 0.3976, 0.4536, 0.2069], ["Zn", "2a", 0.4403, 0.0301, 0.2824], ["V", "2a", 0.0425, 0.7037, 0.5565], ["V", "2a", 0.144, 0.1748, 0.0035], ["V", "2a", 0.3598, 0.1894, 0.5202], ["V", "2a", 0.4678, 0.6776, 0.9696], ["O", "2a", 0.0115, 0.1824, 0.0794], ["O", "2a", 0.0581, 0.878, 0.6616], ["O", "2a", 0.0796, 0.5307, 0.6683], ["O", "2a", 0.0716, 0.3144, 0.8707], ["O", "2a", 0.131, 0.1964, 0.6013], ["O", "2a", 0.1377, 0.9768, 0.9455], ["O", "2a", 0.1848, 0.718, 0.5096], ["O", "2a", 0.1863, 0.1892, 0.3658], ["O", "2a", 0.2214, 0.5411, 0.2342], ["O", "2a", 0.2591, 0.8911, 0.2555], ["O", "2a", 0.3205, 0.2277, 0.1486], ["O", "2a", 0.3456, 0.195, 0.8852], ["O", "2a", 0.3461, 0.6294, 0.0454], ["O", "2a", 0.3825, 0.3713, 0.6076], ["O", "2a", 0.3972, 0.0253, 0.6404], ["O", "2a", 0.4154, 0.8555, 0.878], ["O", "2a", 0.4482, 0.5263, 0.8454], ["O", "2a", 0.4987, 0.1765, 0.4597]], "relaxed_in": "r²SCAN", "starting_structure": "a measured one from the Crystallography Open Database", "slab": {"atoms": 180, "thickness_A": 18.3, "surface_cell": {"a": 9.67, "b": 13.15, "gamma": 111.1}}}, "values": {"mean_surface_energy_J_per_m2": null, "ionisation_energy_eV": null, "electron_affinity_eV": null}, "ground_state": {"method": "r²SCAN", "program": "dft", "energy_above_hull_meV_per_atom": 8, "magnetic_order": "none"}, "notes_on_the_results": {"notes": ["As cut, the slab has an electric field inside, from a polar cut or from charge that passes between its sides, and it wasn't relaxed. Another termination of this face needn't have one. Such a field tilts a slab's levels, and makes its energy depend on its thickness. So its figures are unreliable, and none is given as a value.", "The cut breaks 12.6 Zn–O (1.97 to 2.22 Å) bonds per nm², besides 0.8 Zn–O (2.47 Å) contacts, for the two new faces together."], "on_the_method": {"known_error": "None applies, since it gives no value."}}, "run_times": {"this_property": ["The learned potential PET-OMat, first guess at the structure, which DFT may not use (60 atoms): 23 s on 4 vCPUs (AMD EPYC).", "The learned potential PET-OMat, screening and relaxations of candidate slabs, 7 runs: from 10 s (at most 128 atoms) to 15 min (at most 128 atoms, 9 faces) on 16 vCPUs, summing to 44 min.", "r²SCAN single point, 22 runs: from 21 s (60 atoms, 18 k-points) to 29 min (180 atoms, 42 k-points, cell with vacuum) on 16 vCPUs (AMD EPYC), summing to 2.9 h.", "r²SCAN single point, 2 runs (300 atoms, 25 k-points, cell with vacuum): 41 to 73 min each on 32 vCPUs (Intel Xeon).", "r²SCAN relaxation in a fixed cell, 2 runs (4 k-points, cell with vacuum): 2.2 min (120 atoms, 9 steps) and 2.9 min (180 atoms, 6 steps) on 16 vCPUs (AMD EPYC).", "r²SCAN single point with band energies, 3 runs: from 24 s (60 atoms, 18 k-points, bands at 1 k-point) to 6.4 min (180 atoms, 9 k-points, bands at 14 k-points, cell with vacuum) on 16 vCPUs (AMD EPYC), summing to 7.3 min.", "HSE06 single point with band energies (60 atoms, 20 k-points, bands at 2 k-points): 2.2 min on 32 vCPUs (Intel Xeon).", "HSE06 single point (120 atoms, 4 k-points, cell with vacuum): 2.7 h on 32 vCPUs (Intel Xeon).", "Together these used 208 vCPU-hours.", "These runs were for 7 cuts of its faces together."]}}